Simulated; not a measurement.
{"formula": "Rb2La2PaS6", "space_group": "C2/m", "property": "magnetic ground state among collinear orders", "method": {"name": "r²SCAN+rVV10", "program": "dft", "known_error": "On compounds of Ce, Yb and the actinides in our tests, it told rightly whether a magnet has a net moment or is an antiferromagnet in 29 of 41, and gave moments to 30 of 43 that have no magnetic order. Its competing phases and elements may have used any of our builds. Put on one zero, their energies agreed within 0.13 meV per atom in nine of ten, but about one magnetic run in fifty ended in another state."}, "notes": ["The moments are spins alone, and a site's is that within a sphere whose radius is about 0.4 of its atom's shortest bond.", "The values with spin–orbit coupling rest on a further run, with no atom moved and the spins started along c. All the others leave it out.", "Few compounds of Pa have been made, so a missing competing phase is likelier than usual.", "A partly filled 5f shell has several states in r²SCAN, and a calculation can end in one that is up to 0.1 eV per atom above the lowest, with another gap and another ranking of the magnetic orders.", "The moments on protactinium are the spins alone, without the orbital moment, which opposes the spin and is usually as large or larger. The real moments on protactinium, and their order, may be quite different, or they may vanish.", "r²SCAN puts the filled 5f levels of protactinium too high and the empty ones too low, so the real gap may be much wider than r²SCAN's.", "With spin–orbit coupling a gap in r²SCAN+rVV10 is usually too narrow, so it needn't be nearer the real one than the gap without."], "caution": "Some of these results are doubtful; see the notes after them.", "structure": {"cell": {"a": 7.33, "b": 12.583, "c": 8.069, "beta": 107.76}, "sites": [["Rb", "4g", 0, 0.17, 0], ["La", "4h", 0, 0.3345, 0.5], ["Pa", "2c", 0, 0, 0.5], ["S", "4i", 0.2489, 0, 0.3069], ["S", "8j", 0.2228, 0.1606, 0.6924]], "relaxed_in": "r²SCAN+rVV10", "starting_structure": "a calculated one from the Alexandria database"}, "values": {"magnetic_order": "ferromagnetic", "kind_of_order_is_decided_in_this_method": false, "net_moment_μB_per_formula_unit": 1.0, "magnetisation_T": 0.033, "site_moments_μB": {"Pa": 0.9}, "with_spin_orbit": {"sizes_of_spin_moments_μB": {"Pa": 0.81}, "net_spin_moment_μB_per_formula_unit": 0.93}, "without_it_on_the_same_k_points": {"sizes_of_spin_moments_μB": {"Pa": 0.9}, "net_spin_moment_μB_per_formula_unit": 1.0}, "list_of_orders": [{"order": "parallel spins", "energy_meV_per_magnetic_atom": 0}, {"order": "spins opposed in none of the Pa–Pa pairs at 7.28 Å and all at 8.07 Å", "energy_meV_per_magnetic_atom": 0.0}, {"order": "spins opposed in half of the Pa–Pa pairs at 7.28 Å and none at 8.07 Å", "energy_meV_per_magnetic_atom": 1.9}, {"order": "spins opposed in half of the Pa–Pa pairs at 7.28 Å and all at 8.07 Å", "energy_meV_per_magnetic_atom": 2.0}, {"order": "spins opposed in all of the Pa–Pa pairs at 7.28 Å and none at 8.07 Å", "energy_meV_per_magnetic_atom": 2.2}]}, "ground_state": {"method": "r²SCAN+rVV10", "program": "dft", "energy_above_hull_meV_per_atom": 42}, "notes_on_the_results": {"notes": ["By their coarse meshes of k-points, the list's energies can be several meV off.", "The magnetic order is undecided, since the lowest states are too close to rank with confidence. One of them has opposed spins and no net moment, and the values are for another.", "This is the lowest state found from seven collinear starts. The list's distances and energies, per Pa, are from rougher runs with fewer k-points, on the structure relaxed from parallel spins. With the full k-points, and relaxed only where that promised a gain, the best other state lies within 0.1 meV per Pa of it. The list leaves out further states, from +2.2 up."]}}